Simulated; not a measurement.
{"formula": "ZnAl14Si", "space_group": "Amm2", "property": "relaxed structure and formation energy", "method": {"name": "r²SCAN", "program": "dft", "known_error": "On alloys and other crystals with few anions or none in our tests, it missed measured formation enthalpies by 0.05 eV per atom and volumes by 1.5% on average. Its competing phases and elements may have used any of our builds. Put on one zero, their energies agreed within 0.13 meV per atom in nine of ten, but about one magnetic run in fifty ended in another state."}, "notes": ["A learned potential took the relaxation's first steps, and DFT finished it. No distortion of lower symmetry was looked for, except any that an order of spins or orbitals brings, so the crystal may be unstable against one.", "The hull is built from a list of measured and predicted phases of these elements, in the same method. Most of those were relaxed by a learned potential and then loosely by DFT, which in a few left the potential's cell as it was.", "The states at the Fermi level are averaged over about 0.1 eV.", "A label such as Al1 counts that element's sites, in the structure's order.", "The formation energy is relative to hcp Zn, fcc Al and diamond Si.", "Our list of phases has no other structure of this formula, so none was compared."], "structure": {"cell": {"a": 9.201, "b": 5.632, "c": 9.725}, "sites": [["Zn", "2a", 0, 0, 0], ["Al", "2b", 0.5, 0, 0.1693], ["Al", "2b", 0.5, 0, 0.6688], ["Al", "4c", 0.2477, 0, 0.336], ["Al", "4c", 0.2492, 0, 0.8354], ["Al", "4d", 0, 0.2504, 0.7529], ["Al", "4e", 0.5, 0.2499, 0.9195], ["Al", "8f", 0.2469, 0.25, 0.0849], ["Si", "2a", 0, 0, 0.5065]], "relaxed_in": "r²SCAN", "before_relaxation": {"source": "a calculated one from the Alexandria database", "space_group": "Amm2", "cell": {"a": 9.329, "b": 5.695, "c": 9.814}, "sites": [["Zn", "2a", 0, 0, 0], ["Al", "2b", 0.5, 0, 0.1678], ["Al", "2b", 0.5, 0, 0.6677], ["Al", "4c", 0.2483, 0, 0.3351], ["Al", "4c", 0.25, 0, 0.835], ["Al", "4d", 0, 0.2496, 0.7535], ["Al", "4e", 0.5, 0.2496, 0.918], ["Al", "8f", 0.2472, 0.2496, 0.0845], ["Si", "2a", 0, 0, 0.5063]]}}, "values": {"formation_energy_eV_per_atom": 0.062, "energy_above_hull_meV_per_atom": 62, "cohesive_energy_eV_per_atom": 3.46, "band_gap_eV": 0.0, "states_at_fermi_level_per_eV_per_atom": 0.37, "unenhanced_sommerfeld_coefficient_mJ_per_K2_per_mol_of_atoms": 0.87, "density_g_per_cm3": 3.11, "volume_Å3_per_atom": 15.75, "magnetic_order": "none", "dimensions_of_bonding": 3, "is_polar": true, "nearest_neighbours_Å": {"Al–Si": 2.78, "Zn–Al": 2.79, "Al–Al": 2.8}, "neighbours": {"Zn": "10 Al (2 at 2.79, 6 at 2.80 and 2 at 2.83 Å) and 2 Si at 2.82 Å [anticuboctahedron]", "Al1, Al2 and Al6": "12 Al at 2.80 to 2.84 Å [anticuboctahedron]", "Al3": "11 Al (4 at 2.80, 4 at 2.82 and 3 at 2.83 Å) and 1 Si at 2.82 Å [cuboctahedron]", "Al4": "1 Zn at 2.80 Å and 11 Al (6 at 2.81 and 5 at 2.82 Å) [cuboctahedron]", "Al5": "2 Si at 2.78 and 2.84 Å, 2 Zn at 2.79 and 2.83 Å and 8 Al (4 at 2.80, 3 at 2.81 and 1 at 2.82 Å) [anticuboctahedron]", "Al7": "1 Si at 2.78 Å, 1 Zn at 2.80 Å and 10 Al at 2.80 to 2.84 Å [cuboctahedron]", "Si": "10 Al (6 at 2.78, 2 at 2.82 and 2 at 2.84 Å) and 2 Zn at 2.82 Å [anticuboctahedron]"}, "lowest_mixture_of_other_formulas": [{"formula": "Al", "share_of_atoms": 0.875}, {"formula": "Si", "share_of_atoms": 0.062}, {"formula": "Zn", "share_of_atoms": 0.062}], "energy_above_that_mixture_meV_per_atom": 62}, "notes_on_the_results": {"notes": ["The relaxed crystal is itself among the listed phases, one from Alexandria.", "No moments survive from a start with parallel spins."]}, "run_times": {"relaxation_and_ground_state": ["The learned potential PET-MAD, first guess at the structure, which DFT may not use (16 atoms): 15 s on 4 vCPUs (AMD EPYC).", "r²SCAN single point, 2 runs (16 atoms): 11 s (128 k-points, light settings) and 16 s (48 k-points, spin-polarised) on 4 vCPUs (AMD EPYC).", "r²SCAN single point (16 atoms, 128 k-points, spin-polarised, light settings): 9 s on 16 vCPUs (AMD EPYC).", "r²SCAN relaxation, 3 runs (16 atoms): from 12 s (180 k-points, 4 steps) to 27 s (1,008 k-points, 4 steps) on 16 vCPUs (AMD EPYC), summing to 53 s.", "r²SCAN single point with band energies (16 atoms, 180 k-points, bands at 154 k-points): 15 s on 16 vCPUs (AMD EPYC).", "Together these used 23 vCPU-minutes."]}}